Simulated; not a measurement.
{"formula": "UIBr6", "space_group": "C2/m", "property": "Bader charges", "method": {"name": "r²SCAN+rVV10, with Bader's analysis of the density", "program": "our DFT code", "known_error": "In our tests on over 100 crystals, our DFT code's and VASP's mean charges of an element differed by 0.01 e in the median, and by about 0.3 e at most, in perchlorates, where our DFT code's match a calculation with all the electrons."}, "notes": ["Sites are numbered by element in the order of the structure's list, and are given only where an element's atoms differ by 0.05 e or more.", "A Bader charge is not an oxidation state: in a salt it's usually smaller, and in an alloy it also counts how the atoms share the space.", "Our own script averages the atoms' charges, and gives any maximum of the density on a bond between two like atoms of a non-metal or metalloid to those atoms.", "The values leave out spin–orbit coupling.", "The remaining notes are on the crystal's structure and ground state.", "A partly filled 5f shell has several states in r²SCAN, and a calculation can end in one that is up to 0.1 eV per atom above the lowest, with another gap and another ranking of the magnetic orders.", "The ground state's moments on uranium are the spins alone, without the orbital moments that spin–orbit coupling brings. The real moments on uranium, and their order, may be quite different, or they may vanish.", "r²SCAN puts the filled 5f levels of uranium too high and the empty ones too low, so the real gap may be much wider than r²SCAN's, as it was by 1.5 to 2 eV in our tests of three dioxides.", "With spin–orbit coupling a gap in r²SCAN+rVV10 is usually too narrow, so it needn't be nearer the real one than the gap without.", "r²SCAN+rVV10 can choose the wrong magnetic order, or give one to a crystal that really has none."], "caution": "The crystal's structure or ground state is in some doubt; see the notes after the results.", "values": {"mean_charges_e": {"U": 2.25, "I": 0.26, "Br": -0.42}, "charges_of_unlike_sites_e": {"Br1": -0.36, "Br2": -0.45}, "mean_basin_volumes_Å3": {"U": 18.8, "I": 46.5, "Br": 37.7}}, "structure": {"cell": {"a": 6.949, "b": 11.319, "c": 8.538, "beta": 110.48}, "sites": [["U", "2a", 0, 0, 0], ["I", "2d", 0, 0.5, 0.5], ["Br", "4i", 0.4296, 0, 0.1679], ["Br", "8j", 0.0475, 0.1632, 0.7958]], "relaxed_in": "r²SCAN+rVV10", "starting_structure": "a calculated one from the Alexandria database"}, "ground_state": {"method": "r²SCAN+rVV10", "program": "our DFT code", "energy_above_hull_meV_per_atom": 35, "magnetic_order": "ferromagnetic", "kind_of_order_is_decided_in_this_method": false}, "notes_on_the_results": {"notes": ["The basins leave out 7% of the cell, where the density is under 0.001 electrons per bohr³.", "The remaining notes are on the crystal's structure and ground state.", "The magnetic order is undecided, since the lowest states are too close to rank with confidence."]}, "run_times": {"this_property": ["Our DFT code, r²SCAN+rVV10 single point with Bader charges (8 atoms, 144 k-points, spin-polarised): 51 s on 16 vCPUs (Intel Xeon)."]}}